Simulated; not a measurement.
{"formula": "NpSi3", "space_group": "Pm-3m", "property": "relaxed structure and formation energy", "method": {"name": "r²SCAN", "program": "dft", "known_error": "On compounds of Pa to Cm in our tests, with or without rVV10, it missed over 50 measured formation enthalpies by 0.07 to 0.08 eV per atom and 147 volumes by 2.2% on average."}, "notes": ["A learned potential took the relaxation's first steps, and DFT finished it. No distortion of lower symmetry was looked for, except any that an order of spins or orbitals brings, so the crystal may be unstable against one.", "The values with spin–orbit coupling rest on a further run, with no atom moved and the spins started along c. All the others leave it out. With Pa to Cm we haven't tested the coupling's effect on the formation energy, which can differ much between functionals.", "The hull is built from a list of measured and predicted phases of these elements, in the same method. Most of those were relaxed by a learned potential and then loosely by DFT, which in a few left the potential's cell as it was.", "In our tests the cohesive energies of Th to Cm missed by up to 1 eV per atom.", "The states at the Fermi level are averaged over about 0.1 eV.", "The formation energy is relative to α-Np and diamond Si.", "A partly filled 5f shell has several states in r²SCAN, and a calculation can end in one that is up to 0.1 eV per atom above the lowest, with another gap and another ranking of the magnetic orders. In our tests, r²SCAN's volumes for metals with moments on uranium, plutonium or americium ran from 6% too small to 15% too large.", "The moments on neptunium are the spins alone, without the orbital moment, which opposes the spin and is usually as large or larger. The real moments on neptunium, and their order, may be quite different, and in many such metals they vanish.", "Neptunium has no stable isotope, so this crystal is radioactive.", "DFT can miss strong correlation in the 5f bands of neptunium, so the real states at the Fermi level may be quite different.", "r²SCAN can give a metal moments that are too large, or that the real one lacks, and can choose the wrong order."], "caution": "Some of these results are doubtful; see the notes after them.", "values": {"formation_energy_eV_per_atom": -0.298, "energy_above_hull_meV_per_atom": 113, "cohesive_energy_eV_per_atom": 4.89, "band_gap_eV": 0.0, "states_at_fermi_level_per_eV_per_atom": 0.48, "unenhanced_sommerfeld_coefficient_mJ_per_K2_per_mol_of_atoms": 1.14, "density_g_per_cm3": 8.24, "volume_Å3_per_atom": 16.18, "magnetic_order": "antiferromagnetic", "kind_of_order_is_decided_in_this_method": false, "net_moment_μB_per_formula_unit": 0.0, "formation_energy_with_spin_orbit_eV_per_atom": -0.307, "band_gap_with_spin_orbit_eV": 0.0, "states_at_fermi_level_with_spin_orbit_per_eV_per_atom": 0.55, "dimensions_of_bonding": 3, "is_polar": false, "nearest_neighbours_Å": {"Np–Si": 2.84}, "neighbours": {"Np": "12 Si at 2.84 Å [cuboctahedron]", "Si": "4 Np at 2.84 Å and 8 Si at 2.84 Å [cuboctahedron]"}, "lowest_mixture_of_other_formulas": [{"formula": "NpSi2", "space_group": "I4_1/amd", "share_of_atoms": 0.75, "formation_energy_eV_per_atom": -0.548, "structure_is_from": "the Materials Project"}, {"formula": "Si", "share_of_atoms": 0.25}], "energy_above_that_mixture_meV_per_atom": 113}, "structure": {"cell": {"a": 4.015}, "sites": [["Np", "1a", 0, 0, 0], ["Si", "3c", 0, 0.5, 0.5]], "relaxed_in": "r²SCAN", "before_relaxation": {"source": "a calculated one from the Materials Project", "space_group": "Pm-3m", "cell": {"a": 4.015}, "sites": [["Np", "1a", 0, 0, 0], ["Si", "3c", 0, 0.5, 0.5]]}}, "notes_on_the_results": {"notes": ["Another structure of this formula, one built by analogy in space group P6_3/mmc, lies 1 meV per atom below the crystal, which counts as a tie, and its volume is about 2% larger.", "The relaxed crystal is itself among the listed phases, one from the Materials Project, and the Materials Project or the COD lists a sample in its space group.", "In its magnetic order, a distortion strains the crystal by up to 2.0%, which is averaged out in the structure that is given.", "Its orders lie further apart than couplings of spins could put them, mostly by their fillings of the 5f orbitals, so the order is in doubt."]}, "run_times": {"relaxation_and_ground_state": ["r²SCAN single point, 11 runs: from 4 s (4 atoms, 686 k-points, light settings) to 65 s (8 atoms, 686 k-points, spin-polarised) on 4 vCPUs (AMD EPYC), summing to 4.1 min.", "r²SCAN single point (16 atoms, 256 k-points, spin-polarised, light settings): 21 s on 16 vCPUs (AMD EPYC).", "r²SCAN relaxation (4 atoms, 686 k-points, spin-polarised, 4 steps): 31 s on 4 vCPUs (AMD EPYC).", "r²SCAN relaxation, 4 runs (spin-polarised): from 27 s (4 atoms, 3,456 k-points, 4 steps) to 43 s (8 atoms, 686 k-points, 4 steps) on 16 vCPUs (AMD EPYC), summing to 2.3 min.", "r²SCAN single point with band energies (8 atoms, 686 k-points, bands at 176 k-points, spin-polarised): 34 s on 16 vCPUs (AMD EPYC).", "r²SCAN single point with density of states (8 atoms, 175 k-points, 1,400-point k-mesh for the density of states, spin-polarised): 16 s on 16 vCPUs (AMD EPYC).", "r²SCAN+SOC single point with density of states (8 atoms, 175 k-points, 1,400-point k-mesh for the density of states): 88 s on 16 vCPUs (AMD EPYC).", "Together these used 98 vCPU-minutes."]}}